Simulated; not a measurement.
{"series": "A radical breaks one of a surface atom's bonds (the surface: Si₀.₅Ge₀.₅(100)-(2×1), with one F on each dimer atom; the site: 2; the bond: to *GeF (a dimer bond); the atom's end groups: F; the atom's bonds to the solid: 3; the atom that the radical attacks: the reacting one)", "what_changes": "the etchant", "about": "These values are gathered from the members' own records, and the series may have further members that aren't given here. A pair of members is compared in the methods that have both. The methods disagree on it if two put it in opposite orders, each by more than any stated margin, and it's otherwise too close to tell if one is within that margin. Signs are counted likewise. A percentage is null where the mean size is within the margin. Agreement between methods doesn't show that they're right.", "quantities": [{"quantity": "the largest rise on the whole way from the reactants to the products, any desorption included, in eV", "methods_and_checks": ["Plane-wave PAW DFT on slabs in the DFT code, with no zero-point terms. A learned potential proposed the structures, r²SCAN+rVV10 converged them, and any other method is a single point on those. For five abstractions of H from silanes and germane by H or Br atoms in the gas, whose measured activation energies are 0.03 to 0.22 eV, r²SCAN+rVV10 and HSE06-D3(BJ) gave no barrier, and CCSD(T) on r²SCAN+rVV10's paths was 67% too low, so all missed our mark. The highest step of one atom's removal didn't predict the measured activation energies of eight whole etches of Si and SiO₂, and missed our mark. Three of those, all by halogens or their atoms, had a stage for which no path to a stable product was found, and the other five were off by 0.8 eV on average (about 80%). RPBE has no dispersion term, so can put a state that dispersion binds, as it does a large adsorbed molecule, far too high. The methods' agreement is therefore also counted without it. A value “on a cluster” is a hybrid's on the slab, corrected to the named method on a cluster that is cut from it, and so isn't independent of that hybrid's."], "members": [{"member": "F", "note": "No saddle was found. Its own record lists a doubt. Its path was found by leading the etchant in along one line, and a free one may react elsewhere first.", "r²SCAN+rVV10": 0.0}, {"member": "H", "note": "No saddle was found. Its own record lists a doubt. Its path was found by leading the etchant in along one line, and a free one may react elsewhere first.", "r²SCAN+rVV10": 0.0}]}, {"quantity": "the reaction energy, in eV", "methods_and_checks": ["Plane-wave PAW DFT on slabs in the DFT code, with no zero-point terms. A learned potential proposed the structures, r²SCAN+rVV10 converged them, and any other method is a single point on those. For five abstractions of H from silanes and germane by H or Br atoms in the gas, whose measured activation energies are 0.03 to 0.22 eV, r²SCAN+rVV10 and HSE06-D3(BJ) gave no barrier, and CCSD(T) on r²SCAN+rVV10's paths was 67% too low, so all missed our mark. The highest step of one atom's removal didn't predict the measured activation energies of eight whole etches of Si and SiO₂, and missed our mark. Three of those, all by halogens or their atoms, had a stage for which no path to a stable product was found, and the other five were off by 0.8 eV on average (about 80%). RPBE has no dispersion term, so can put a state that dispersion binds, as it does a large adsorbed molecule, far too high. The methods' agreement is therefore also counted without it. A value “on a cluster” is a hybrid's on the slab, corrected to the named method on a cluster that is cut from it, and so isn't independent of that hybrid's."], "members": [{"member": "F", "note": "Its own record lists a doubt.", "r²SCAN+rVV10": -4.57, "HSE06-D3(BJ)": -4.27, "rev-vdW-DF2": -4.7, "RPBE": -4.01, "ωB97M-V on a cluster": -4.5}, {"member": "H", "note": "Its own record lists a doubt.", "r²SCAN+rVV10": -1.93, "HSE06-D3(BJ)": -1.78, "rev-vdW-DF2": -2.05, "RPBE": -1.6, "ωB97M-V on a cluster": -1.95}], "agreement": {"margin": 0.03, "all methods but RPBE and ωB97M-V on a cluster": {"on_each_member's_sign": {"agree": 2, "disagree": 0}, "on_each_pair's_order": {"agree": 1, "disagree": 0}}, "all methods": {"on_each_member's_sign": {"agree": 2, "disagree": 0}, "on_each_pair's_order": {"agree": 1, "disagree": 0}}, "HSE06-D3(BJ) against r²SCAN+rVV10": {"on_each_member's_sign": {"agree": 2, "disagree": 0}, "on_each_pair's_order": {"agree": 1, "disagree": 0}, "mean_difference": 0.225, "mean_absolute_difference_as_percent_of_the_mean_size": 6.9, "mean_absolute_difference_in_changes_between_members_as_percent_of_their_mean_size": 5.7}, "rev-vdW-DF2 against r²SCAN+rVV10": {"on_each_member's_sign": {"agree": 2, "disagree": 0}, "on_each_pair's_order": {"agree": 1, "disagree": 0}, "mean_difference": -0.125, "mean_absolute_difference_as_percent_of_the_mean_size": 3.8, "mean_absolute_difference_in_changes_between_members_as_percent_of_their_mean_size": 0.4}, "RPBE against r²SCAN+rVV10": {"on_each_member's_sign": {"agree": 2, "disagree": 0}, "on_each_pair's_order": {"agree": 1, "disagree": 0}, "mean_difference": 0.445, "mean_absolute_difference_as_percent_of_the_mean_size": 13.7, "mean_absolute_difference_in_changes_between_members_as_percent_of_their_mean_size": 8.7}, "ωB97M-V on a cluster against r²SCAN+rVV10": {"on_each_member's_sign": {"agree": 2, "disagree": 0}, "on_each_pair's_order": {"agree": 1, "disagree": 0}, "mean_difference": 0.025, "mean_absolute_difference_as_percent_of_the_mean_size": 1.4, "mean_absolute_difference_in_changes_between_members_as_percent_of_their_mean_size": 3.4}}}]}